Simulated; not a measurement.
{"formula": "Tl2SeBr6", "space_group": "I4/m", "property": "refractive index and optical absorption", "method": {"name": "r²SCAN+rVV10 by independent particles, moved to HSE06's gap, without excitons, local fields, phonons or spin–orbit coupling", "program": "dft", "known_error": "In our tests on 54 crystals with direct gaps over 1.2 eV, it missed the refractive index measured below the gap by 3% on average, while Abbe numbers were about a quarter too high, and absorption near the edge was often only half the measured."}, "notes": ["If p, d or f levels of Tl form a band edge, spin–orbit coupling mixes them, which can brighten a weak or forbidden transition, though not one that parity forbids.", "The onsets share the error of HSE06's gap. In our tests on 150 semiconductors to which it gave 1 to 4 eV, HSE06 missed the measured gap by 0.3 eV on average, and was up to about 1 eV too narrow in ionic ones.", "In our tests on five halides of Tl or Pb, HSE06's gap with the coupling was 0.4 to 1.0 eV narrower than the measured one.", "Coordinates of k are in the reciprocal axes of the conventional cell.", "The remaining notes are on the crystal's structure and ground state.", "Without spin–orbit coupling, the gap in r²SCAN+rVV10 of a halide of Tl or Pb is typically about 10% too narrow."], "caution": "Some of these results are doubtful; see the notes after them.", "values": {"refractive_index_at_long_wavelengths": 2.58, "electronic_permittivity": 6.66, "refractive_index_at_589_nm": 2.93, "refractive_index_at_589_nm_by_polarisation": {"across c": 2.93, "along c": 2.92}, "birefringence_at_long_wavelengths": 0.002, "birefringence_at_589_nm": 0.011, "abbe_number": null, "onset_of_direct_absorption_at_1_per_μm_eV": 2.62, "onset_above_band_gap_eV": 0.31, "onset_of_direct_absorption_at_10_per_μm_eV": 2.74, "direct_absorption_at_589_nm_per_μm": 0, "efficiency_of_an_ideal_solar_cell_0.5_μm_thick_by_direct_absorption_percent": 8.8}, "structure": {"cell": {"a": 7.174, "c": 10.601}, "sites": [["Tl", "4d", 0, 0.5, 0.25], ["Se", "2a", 0, 0, 0], ["Br", "4e", 0, 0, 0.2436], ["Br", "8h", 0.2165, 0.2862, 0]], "relaxed_in": "r²SCAN+rVV10", "starting_structure": "a calculated one, made by putting other elements into a structure from the Materials Project or the Crystallography Open Database and relaxing it with the learned potential PET-OMat"}, "ground_state": {"method": "r²SCAN+rVV10", "program": "dft", "energy_above_hull_meV_per_atom": 0, "magnetic_order": "none"}, "notes_on_the_results": {"notes": ["Every transition is moved up by 0.51 eV, which makes the least direct gap 2.62 eV, as in HSE06. The band gap in HSE06 is 2.31 eV, and without phonons nothing is absorbed between the two.", "The transition across r²SCAN+rVV10's least direct gap, at a point near k = (0.43, 0.01, 0.44), is weak: its Kane energy 2|p|²/m is 0.67 eV, as a mean over polarisations (0.78 across c and 0.43 along c). The first transition at that point whose mean Kane energy is 1 eV or more lies 0.13 eV higher.", "Up to 10 eV, the mean ε₂, smoothed by 0.1 eV, has peaks of 11 at 3.6 eV, 10 at 4.1 eV and 6.7 at 6.4 eV.", "The mean index rises by 0.5064 from 656 to 486 nm, for an Abbe number of 3.8, which doesn't count, since the crystal absorbs at or near those wavelengths.", "Sunlight (AM1.5G) offers 8.8 mA/cm² above the band gap of 2.31 eV, of which a film 500 nm thick on a mirror, with no reflection at its front, absorbs 4.8 by direct transitions. With only the radiative loss of a perfect absorber with that gap, a film's efficiency would be 8.8%. With so indirect a gap a real film also absorbs with a phonon's help, as silicon does, and could be far more efficient.", "Spin–orbit coupling, which is left out, narrows the least direct gap by 0.10 eV, and may move the onsets by as much."]}, "run_times": {"this_property": ["HSE06 single point with band energies (9 atoms, 4×4×4 k-mesh, bands at 3 k-points): 20 s on 16 vCPUs (Intel Xeon).", "r²SCAN+rVV10 single point with independent-particle optics (9 atoms, 4×4×4 k-mesh, 91 bands, k·p interpolation between the k-points): 50 s on 4 vCPUs (Intel Xeon).", "r²SCAN+rVV10 single point with independent-particle optics (9 atoms, 4×4×4 k-mesh, 1 k-point for the optics, 18 empty bands): 28 s on 4 vCPUs (Intel Xeon).", "Together these used 11 vCPU-minutes."]}}